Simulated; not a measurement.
{"formula": "MgV3Ru4", "space_group": "P4/mmm", "property": "magnetic moments under pressure", "method": {"name": "r²SCAN, from cells of slightly less and more volume with the shape and atoms relaxed, at 0 K", "program": "dft", "known_error": "In our tests of r²SCAN on three strongly magnetic metals, the net moment's fall with pressure was within 12% of the measured one in two of them, but three times too small in YFe₂, and in 29 crystals whose d ln m/d ln V was 1 or more, another meta-GGA found no magnetic order in half, and typically differed by a factor of two in the rest."}, "caution": "The crystal's structure or ground state is in some doubt; see the notes after the results.", "values": {"log_moment_slope_with_log_volume": 15.4, "hydrostatic_bulk_modulus_GPa": 198}, "structure": {"cell": {"a": 2.995, "c": 12.28}, "sites": [["Mg", "1a", 0, 0, 0], ["V", "1b", 0, 0, 0.5], ["V", "2g", 0, 0, 0.2498], ["Ru", "2h", 0.5, 0.5, 0.1438], ["Ru", "2h", 0.5, 0.5, 0.3801]], "relaxed_in": "r²SCAN", "starting_structure": "a guess, made by putting other elements into another crystal's structure, and relaxing or resizing it with learned potentials"}, "ground_state": {"method": "r²SCAN", "program": "dft", "energy_above_hull_meV_per_atom": 4, "magnetic_order": "ferromagnetic", "kind_of_order_is_decided_in_this_method": false}, "notes_on_the_results": {"notes": ["With 2% less and more volume (steps of 0.02 in ln V), and the shape and atoms relaxed, in the same magnetic order, the pressure changes by +4.21 and −3.71 GPa, which is a bulk modulus of 198 GPa. Each 1% of volume changes a by 0.28% and c by 0.43%.", "The integral of the spin density's size, which is 0.16 μB per atom, changes by −28.38% when squeezed and by +33.12% when stretched, so d ln m/d ln V is 15.37. The net moment changes by −0.205 and +0.240 μB per formula unit.", "The remaining notes are on the crystal's structure and ground state.", "The magnetic order is undecided, since the lowest states are too close to rank with confidence. DFT often gives a metal weak moments that the real one lacks, so this one's may not be real."]}, "run_times": {"this_property": ["r²SCAN relaxation in a fixed cell, 6 runs (8 atoms, 864 k-points, spin-polarised): from 18 s (3 steps) to 34 s (4 steps) on 16 vCPUs (AMD EPYC), summing to 2.5 min."]}}